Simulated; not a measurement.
{"formula": "TlSbTe2", "space_group": "R-3m", "property": "refractive index and optical absorption", "method": {"name": "r²SCAN+rVV10 by independent particles, moved to HSE06's gap, without excitons, local fields, phonons or spin–orbit coupling", "program": "dft", "known_error": "In our test on PbTe, whose gap spin–orbit coupling nearly closes, this method falsely made it a solar cell of 28% efficiency."}, "notes": ["If p, d or f levels of Tl, Sb and Te form a band edge, spin–orbit coupling mixes them, which can brighten a weak or forbidden transition, though not one that parity forbids.", "The remaining notes are on the crystal's structure and ground state.", "The ground state's two gaps alone don't show whether spin–orbit coupling has inverted the bands.", "Without spin–orbit coupling, a narrow gap in r²SCAN+rVV10 of a compound of Sb, Te, Hg or Tl can be too wide as well as too narrow.", "With spin–orbit coupling a gap in r²SCAN+rVV10 is usually too narrow, unless the bands are inverted, so it needn't be nearer the real one than the gap without."], "caution": "Some of these results are doubtful; see the notes after them.", "structure": {"cell": {"a": 4.438, "c": 23.419}, "sites": [["Tl", "3a", 0, 0, 0], ["Sb", "3b", 0, 0, 0.5], ["Te", "6c", 0, 0, 0.2402]], "relaxed_in": "r²SCAN+rVV10", "starting_structure": "a measured one from the Crystallography Open Database"}, "values": {"refractive_index_at_long_wavelengths": 5.46, "electronic_permittivity": 29.8, "refractive_index_at_589_nm": 5.9, "refractive_index_at_589_nm_by_polarisation": {"across c": 5.87, "along c": 5.97}, "birefringence_at_long_wavelengths": 0.096, "birefringence_at_589_nm": 0.096, "abbe_number": null, "onset_of_direct_absorption_at_1_per_μm_eV": 0.78, "onset_above_band_gap_eV": 0.46, "onset_of_direct_absorption_at_10_per_μm_eV": 1.21, "direct_absorption_at_589_nm_per_μm": 140, "efficiency_of_an_ideal_solar_cell_0.5_μm_thick_by_direct_absorption_percent": 5.0}, "ground_state": {"method": "r²SCAN+rVV10", "program": "dft", "energy_above_hull_meV_per_atom": 0, "magnetic_order": "none"}, "notes_on_the_results": {"notes": ["Spin–orbit coupling takes much of HSE06's gap, so this spectrum, which lacks it, may be far from the real one.", "Every transition is moved up by 0.12 eV, which makes the least direct gap 0.32 eV, as in HSE06. That is also its band gap.", "The transition across r²SCAN+rVV10's least direct gap, at Γ, is weak: its Kane energy 2|p|²/m is 0.85 eV, as a mean over polarisations (0.00 across c and 2.5 along c). The first transition at that point whose mean Kane energy is 1 eV or more lies 0.61 eV higher.", "Direct absorption that is under 1 per μm, but can still matter in a thick piece, begins at the least direct gap of 0.32 eV.", "The polarisations' onsets lie close together: their spread, from where one reaches 1 per μm to where all do, is 0.05 eV.", "Up to 7 eV, the mean ε₂, smoothed, has peaks of 71 at 2.0 eV and 3.4 at 5.9 eV.", "Light of 589 nm lies above the direct gap, so the index there is the real part of a complex one, which we haven't tested and which can change fast with the wavelength. The mean index doesn't rise from 656 nm to 486, where it is 7.49 and 3.28, so it has no Abbe number.", "Sunlight (AM1.5G) offers 68.7 mA/cm² above the band gap of 0.32 eV, of which a film 500 nm thick on a mirror, with no reflection at its front, absorbs 59.4. With only the radiative loss of a perfect absorber with that gap, a film's efficiency would be 5.0%.", "Spin–orbit coupling, which is left out, leaves little or no band gap, and may move the onsets too. A solar cell's efficiency could be far from this one.", "The onsets share the error of HSE06's gap. In our tests on 27 semiconductors to which it gave under 1 eV, HSE06 missed the measured gap by 0.2 eV on average.", "The remaining notes are on the crystal's structure and ground state.", "Learned potentials relaxed some other structures of this formula and put them higher, and DFT didn't calculate them, so one may still be lower."]}, "run_times": {"this_property": ["HSE06 single point with band energies, 3 runs (4 atoms, 108 k-points): from 10 s (bands at 2 k-points) to 32 s (bands at 3 k-points) on 16 vCPUs, summing to 52 s.", "r²SCAN+rVV10 single point with independent-particle optics, 2 runs (4 atoms, 256 k-points): 8 s (1 k-point for the optics, 7 empty bands) and 6.3 min (24 empty bands) on 4 vCPUs (AMD EPYC).", "Together these used 40 vCPU-minutes."]}}